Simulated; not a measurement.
{"formula": "C4H8Cl2GeO2", "space_group": "C2/c", "property": "refractive index and optical absorption", "method": {"name": "r²SCAN+rVV10 by independent particles, moved to HSE06's gap, without excitons, local fields, phonons or spin–orbit coupling", "program": "dft", "known_error": "In our tests on 54 crystals with direct gaps over 1.2 eV, it missed the refractive index measured below the gap by 3% on average, while Abbe numbers were about a quarter too high, and absorption near the edge was often only half the measured."}, "notes": ["Local fields would lower the index and the absorption most for light polarised perpendicular to its chains.", "Coordinates of k are in the reciprocal axes of the conventional cell.", "The remaining notes are on the crystal's structure and ground state.", "The gap in r²SCAN+rVV10 is typically 20 to 30% too narrow, by our tests."], "values": {"refractive_index_at_long_wavelengths": 1.75, "electronic_permittivity": 3.06, "refractive_index_at_589_nm": 1.78, "refractive_index_at_589_nm_by_polarisation": {"nearly perpendicular to the bc plane": 1.73, "along b": 1.8, "at 4° from c": 1.81}, "birefringence_at_long_wavelengths": 0.076, "birefringence_at_589_nm": 0.084, "abbe_number": 34, "onset_of_direct_absorption_at_1_per_μm_eV": 5.47, "onset_above_band_gap_eV": 0.25, "onset_of_direct_absorption_at_10_per_μm_eV": 5.63, "direct_absorption_at_589_nm_per_μm": 0, "efficiency_of_an_ideal_solar_cell_0.5_μm_thick_by_direct_absorption_percent": 0.0}, "structure": {"cell": {"a": 7.521, "b": 11.63, "c": 8.576, "beta": 96.42}, "sites": [["Ge", "4e", 0, 0.0234, 0.25], ["H", "8f", 0.1211, 0.3599, 0.9066], ["H", "8f", 0.1205, 0.4313, 0.4075], ["H", "8f", 0.1636, 0.2899, 0.7294], ["H", "8f", 0.1636, 0.3603, 0.2314], ["C", "8f", 0.0984, 0.3631, 0.7784], ["C", "8f", 0.0984, 0.434, 0.2791], ["O", "8f", 0.1817, 0.4645, 0.7239], ["Cl", "8f", 0.0173, 0.1592, 0.4465]], "relaxed_in": "r²SCAN+rVV10", "starting_structure": "a measured one from the Crystallography Open Database"}, "ground_state": {"method": "r²SCAN+rVV10", "program": "dft", "energy_above_hull_meV_per_atom": 179, "magnetic_order": "none"}, "notes_on_the_results": {"notes": ["Every transition is moved up by 0.80 eV, which makes the least direct gap 5.47 eV, as in HSE06. The band gap in HSE06 is 5.22 eV, and without phonons nothing is absorbed between the two.", "The transition across r²SCAN+rVV10's least direct gap, at a point near k = (0.51, 0.03, −0.51), is weak: its Kane energy 2|p|²/m is 0.61 eV, as a mean over polarisations. The first transition at that point whose mean Kane energy is 1 eV or more lies 0.76 eV higher.", "Some polarisation reaches 1 per μm at 5.47 eV, and at 5.66 eV all of them do, a spread of 0.19 eV. The first polarisation lies at 29° from a and the last at 5° from c, 72° apart.", "Up to 12 eV, the mean ε₂, smoothed, has peaks of 3.2 at 6.0 eV, 3.0 at 7.2 eV and 3.4 at 9.4 eV.", "The onsets share the error of HSE06's gap. In our tests on crystals other than halides to which it gave 4 to 6 eV, HSE06 missed 14 measured band gaps by 0.4 eV on average, nearly always too narrow, and 28 edges of absorption by as much, either way."]}, "run_times": {"this_property": ["HSE06 single point with band energies (34 atoms, 18 k-points, bands at 7 k-points): 29 s on 16 vCPUs (AMD EPYC).", "r²SCAN+rVV10 single point with independent-particle optics, 2 runs (34 atoms, 48 k-points): 15 s (1 k-point for the optics, 58 empty bands) and 2.1 min (88 empty bands) on 16 vCPUs (AMD EPYC).", "Together these used 45 vCPU-minutes."]}}